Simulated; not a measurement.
{"formula": "LaBiAl2O6", "space_group": "Imm2", "property": "orbital make-up of the electronic states", "method": {"name": "r²SCAN, with Löwdin's projections of the states", "program": "our DFT code", "known_error": "In our tests on 61 crystals, our DFT code and VASP agreed within 0.05 eV on a centre and 1 point on a share nine times in ten, but another choice of orbitals often changes a share by 10 to 60% of itself, and typically moves a centre by 0.1 eV, or by 0.3 for an early metal's d and 0.7 for a metal's p."}, "notes": ["Our DFT code projects the states on free atoms' orbitals, made orthogonal by Löwdin's method, and our own script averages over energy, so counts and shares are approximate.", "A shell's centre is the mean energy of the middle 80% of its filled states, over all its element's atoms, and its marks are the means around their 10% and 90% points. Its count includes its share of the bonds, so a formally empty shell has one too.", "What a shell has below the lowest energy that is counted, as in the 2s bands of N, O and F, is left out, so its count can be short.", "Energies are from the valence-band top, and states are counted down to −12 eV, or −17 for Bi 6s. A shell may have gaps between its marks, so its centre is a mean and needn't be a level. Weight in a distant band can pull a mark far out, and the centre too.", "The shares of the highest filled and the lowest empty state are means over any states that are degenerate with them. Those within 0.3 eV can differ, since a flatter band nearby can outweigh that state.", "The rest of the states lies in shells that aren't named, such as most elements' outer s, or in no orbital, as between the atoms. Most metals' empty p shells aren't projected on, so their neighbours' counts and shares take in part of that weight.", "The d shell of La is wide enough to take in part of the neighbours' states, so its weight in the filled states can be too high.", "The f shell of La is empty in the free atom, so its count is mixed in from other states, and its weight in the filled states depends much on the projection.", "r²SCAN puts the empty f levels of La too low, so their share of the lowest empty states can be too high.", "These states are calculated without spin–orbit coupling, which would split Bi 6p.", "The remaining notes are on the crystal's structure and ground state.", "With spin–orbit coupling a gap in r²SCAN is usually too narrow, so it needn't be nearer the real one than the gap without."], "structure": {"cell": {"a": 5.377, "b": 7.542, "c": 5.423}, "sites": [["La", "2a", 0, 0, 0], ["Bi", "2b", 0, 0.5, 0.0525], ["Al", "4d", 0, 0.2464, 0.4907], ["O", "2a", 0, 0, 0.4446], ["O", "2b", 0, 0.5, 0.4931], ["O", "8e", 0.2455, 0.273, 0.2273]], "relaxed_in": "r²SCAN", "starting_structure": "a calculated one, made by putting other elements into a structure from the Materials Project or the Crystallography Open Database and relaxing it with the learned potential PET-OMat"}, "values": {"filled_shells": {"La 5d": {"electrons_per_atom": 1.1, "centre_eV": -2.78, "lower_mark_eV": -5.4, "upper_mark_eV": -1.0}, "La 4f": {"electrons_per_atom": 0.2, "centre_eV": -1.75, "lower_mark_eV": -4.6, "upper_mark_eV": -0.5}, "Bi 6s": {"electrons_per_atom": 1.7, "centre_eV": -8.01, "lower_mark_eV": -9.5, "upper_mark_eV": -0.8}, "Bi 6p": {"electrons_per_atom": 1.3, "centre_eV": -3.37, "lower_mark_eV": -5.0, "upper_mark_eV": -0.9}, "Al 3p": {"electrons_per_atom": 0.7, "centre_eV": -4.11, "lower_mark_eV": -6.3, "upper_mark_eV": -2.1}, "O 2p": {"electrons_per_atom": 5.0, "centre_eV": -2.32, "lower_mark_eV": -5.2, "upper_mark_eV": -0.5}}, "shares_within_0.3_eV_of_the_valence_band_top_percent": {"O 2p": 89, "Bi 6s": 6, "Bi 6p": 2, "La 5d": 1, "La 4f": 1, "the rest": 2}, "shares_within_0.3_eV_of_the_conduction_band_bottom_percent": {"Bi 6p": 65, "O 2p": 10, "La 4f": 10, "La 5d": 2, "Bi 6s": 2, "Al 3p": 1, "the rest": 10}, "shares_of_the_highest_filled_state_percent": {"O 2p": 94, "Bi 6s": 2, "La 4f": 1, "La 5d": 1, "Bi 6p": 1, "the rest": 1}, "shares_of_the_lowest_empty_state_percent": {"Bi 6p": 68, "La 4f": 10, "O 2p": 8, "La 5d": 2, "Bi 6s": 2, "the rest": 10}}, "ground_state": {"method": "r²SCAN", "program": "our DFT code", "energy_above_hull_meV_per_atom": 34, "magnetic_order": "none"}, "notes_on_the_results": {"notes": ["The remaining notes are on the crystal's structure and ground state.", "The crystal's relaxation began in space group Cm with 10 atoms in the primitive cell, and ended within 0.03 Å of the higher symmetry of space group Imm2.", "Without spin–orbit coupling, a wide gap in r²SCAN of an oxide of Bi is typically within about 10% of the measured edge of absorption."]}, "run_times": {"this_property": ["Our DFT code, r²SCAN single point with density of states (10 atoms, 7×7×7 k-mesh, 15×15×15 k-mesh for the density of states): 47 s on 16 vCPUs (AMD EPYC)."]}}